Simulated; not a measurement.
{"material": "Mg3In", "structure_type": "space group Pm-3m", "space_group": "Pm-3m (221)", "method": "Plane-wave PAW DFT, on a perfect, fully ordered crystal. r²SCAN, PBEsol and RPBE each relaxed it at 0 K within its space group, and searched its primitive cell for a lower electronic or magnetic state. Each keeps its own lattice. The main method is r²SCAN, whose lattice and moments any further method takes, with no such search. Spin–orbit coupling is left out unless it's named. Each film or square line is a flawless single crystal at 295 K, with the bulk's bands, and with walls that are assumed to scatter every electron diffusely. Grain boundaries, liners, surface states and confinement are left out, so the narrowest widths only show that model's limit. It's solved in the relaxation-time approximation, in which each state takes the transport time of the nearest patch of the Fermi surface in the bulk's full Boltzmann solution for scattering by phonons. A mean is over 192 evenly spread orientations, as for long grains in series.", "lab_check": "This model passed its lab check on elemental metals' films. With diffuse faces the main method differed from 16 measured rises in resistivity of thin single-crystal films, of 6 elemental metals and nearly all from one laboratory, by 39% on average (12 too low), where our limit for passing is 50%, and gave about half of the one magnet's. It differed from 12 less certain values by a factor of 1.5 on average. An earlier study of this model missed a stricter limit on more films. Lines are unchecked. No compound has a firm check.", "conventional_cell_by_method": {"r²SCAN": {"a_A": 4.4628}, "PBEsol": {"a_A": 4.4529}, "RPBE": {"a_A": 4.5558}}, "primitive_cell_in_r²SCAN": {"vectors_A": [[4.4628, 0.0, 0.0], [0.0, 4.4628, 0.0], [0.0, 0.0, 4.4628]], "fractional_sites": [["Mg", 0.0, 0.5, 0.5], ["Mg", 0.5, 0.0, 0.5], ["Mg", 0.5, 0.5, 0.0], ["In", 0.0, 0.0, 0.0]]}, "largest_difference_from_a_fuller_solution_on_the_Cartesian_axes_at_5_to_20_nm_percent": {"r²SCAN": 0.8, "PBEsol": 1.1, "RPBE": 1.2, "r²SCAN with spin–orbit coupling": 0.7}, "widths_nm": [2, 3, 4, 5, 7, 10, 15, 20, 30, 50], "mean_resistivity_uohm_cm": {"r²SCAN": {"bulk": 6.12, "film": [25.5, 19.9, 16.8, 14.9, 12.6, 10.7, 9.22, 8.43, 7.62, 6.98], "line": [52.7, 37.5, 29.8, 25.1, 19.7, 15.6, 12.4, 10.7, 9.11, 7.84]}, "PBEsol": {"bulk": 5.86, "film": [24.0, 18.7, 15.9, 14.1, 11.9, 10.2, 8.74, 8.0, 7.25, 6.65], "line": [49.4, 35.2, 27.9, 23.6, 18.5, 14.7, 11.7, 10.1, 8.63, 7.45]}, "RPBE": {"bulk": 6.25, "film": [24.8, 19.3, 16.4, 14.6, 12.4, 10.6, 9.15, 8.4, 7.64, 7.05], "line": [50.3, 35.9, 28.6, 24.1, 19.0, 15.1, 12.1, 10.6, 9.03, 7.84]}, "r²SCAN with spin–orbit coupling": {"bulk": 6.35, "film": [26.2, 20.4, 17.3, 15.3, 12.9, 11.1, 9.51, 8.7, 7.88, 7.23], "line": [53.9, 38.3, 30.4, 25.7, 20.2, 16.0, 12.7, 11.0, 9.39, 8.1]}}, "least_and_most_of_the_orientations_tried_in_r²SCAN_uohm_cm": {"film": {"5 nm": [13.6, 15.9], "10 nm": [10.2, 11.2], "20 nm": [8.23, 8.59]}, "line": {"5 nm": [22.7, 26.9], "10 nm": [14.7, 16.4], "20 nm": [10.5, 11.0]}}, "by_top_face_in_r²SCAN_uohm_cm": {"(001), with the current along [100]": {"film": {"5 nm": 13.9, "10 nm": 10.3, "20 nm": 8.24}, "line": {"5 nm": 24.6, "10 nm": 15.3, "20 nm": 10.6}}, "(001), with the current at right angles to [100]": {"film": {"5 nm": 13.9, "10 nm": 10.3, "20 nm": 8.24}, "line": {"5 nm": 24.6, "10 nm": 15.3, "20 nm": 10.6}}, "(110), with the current along [001]": {"film": {"5 nm": 14.7, "10 nm": 10.7, "20 nm": 8.44}, "line": {"5 nm": 24.6, "10 nm": 15.3, "20 nm": 10.6}}, "(110), with the current at right angles to [001]": {"film": {"5 nm": 15.1, "10 nm": 11.0, "20 nm": 8.56}, "line": {"5 nm": 22.7, "10 nm": 14.8, "20 nm": 10.5}}, "(111), with the current along [10-1]": {"film": {"5 nm": 14.1, "10 nm": 10.4, "20 nm": 8.33}, "line": {"5 nm": 22.7, "10 nm": 14.7, "20 nm": 10.5}}, "(111), with the current at right angles to [10-1]": {"film": {"5 nm": 14.1, "10 nm": 10.4, "20 nm": 8.33}, "line": {"5 nm": 25.5, "10 nm": 15.7, "20 nm": 10.8}}}, "mean_resistivity_of_a_10_nm_line": {"range_across_methods_as_percent_of_their_mean": 8.6, "over_copper's_in_the_same_functional": {"r²SCAN": 1.92, "PBEsol": 1.83, "RPBE": 1.74, "r²SCAN with spin–orbit coupling": 1.97}}, "mean_resistivity_of_a_5_nm_line": {"range_across_methods_as_percent_of_their_mean": 8.6, "over_copper's_in_the_same_functional": {"r²SCAN": 1.73, "PBEsol": 1.64, "RPBE": 1.56, "r²SCAN with spin–orbit coupling": 1.77}}, "run_times": ["r²SCAN relaxation of the crystal, with a search for lower electronic states, in the DFT code (4 atoms): 31 s on 32 vCPUs (AMD EPYC 9755).", "PBEsol relaxation of the crystal, with a search for lower electronic states, in the DFT code (4 atoms): 38 s on 32 vCPUs (AMD EPYC).", "RPBE relaxation of the crystal, with a search for lower electronic states, in the DFT code (4 atoms): 46 s on 32 vCPUs (Intel Xeon).", "r²SCAN phonons and phonon-limited resistivity, in the DFT code (4 atoms): 26 s on one H100.", "PBEsol phonons and phonon-limited resistivity, in the DFT code (4 atoms): 27 s on one H100.", "RPBE phonons and phonon-limited resistivity, in the DFT code (4 atoms): 26 s on one H100.", "r²SCAN with spin–orbit coupling phonons and phonon-limited resistivity, in the DFT code (4 atoms): 50 s on one H100."]}